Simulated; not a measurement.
{"formula": "RbLuO2", "space_group": "R-3m", "property": "lattice thermal conductivity", "of": {"temperature_K": 600}, "method": {"name": "the phonons' Boltzmann equation with three-phonon, four-phonon and isotope scattering, and wave-like tunnelling between branches, on forces from r²SCAN", "program": "The DFT code, phono3py 4.13 and FourPhonon 1.3, with our own scripts for the force constants", "known_error": "In our test of r²SCAN near 300 K on 7 crystals with such strongly damped phonons, it was typically a factor of 1.4 from the measured value, and mostly too low."}, "notes": ["The conductivity is a mean over directions, for the perfect lattice as it is at 0 K, whether or not that survives to this temperature.", "The force constants were fitted to the forces in 108 randomly displaced supercells, with Born charges found by perturbation theory with r²SCAN.", "The strongest bonds set the cubic forces' share, which says little of a loosely held atom.", "The carriers' medians are weighted by the heat that each mode carries, and that of the free path needn't be the product of the other two. These medians follow whichever modes still carry the heat, so more scattering can raise them.", "The carriers' speed along a direction is only its part that way, and the figures that name no direction are of the mean.", "Branches are counted from the lowest at each wavevector.", "The phonons' mesh has 3,969 wavevectors, and a listed mode's share of the heat is that of all its equivalent wavevectors together. The modes nearest Γ also stand for the longer waves that the mesh misses, so their shares, and those of the lowest frequencies, depend on the mesh. The four-phonon rates are sampled at random, so the lifetime and share of a mode that is scattered mostly that way can be far off.", "Tunnelling between branches is in the conductivity, and is left out of the shares of the heat and of the medians.", "Wavevectors q are in the reciprocal axes of the conventional cell.", "The remaining notes are on the crystal's structure and ground state.", "The gap in r²SCAN is typically 20 to 30% too narrow, by our tests."], "caution": "Some of these results are doubtful; see the notes after them.", "values": {"conductivity_W_per_m_K": 4.0, "conductivity_by_axis_W_per_m_K": {"a": 4.9, "b": 4.9, "c": 2.4}, "isotopically_pure_conductivity_W_per_m_K": 4.1, "conductivity_in_100_nm_grains_W_per_m_K": 3.4, "conductivity_by_axis_within_one_100_nm_grain_W_per_m_K": {"a": 4.1, "b": 4.1, "c": 1.9}, "frequency_below_which_heat_is_carried_in_100_nm_grains_cm-1": {"50%": 91, "90%": 171}, "percent_of_heat_by_the_lowest_three_branches_in_100_nm_grains": 54, "lattice_thermal_diffusivity_mm2_per_s": 1.6, "isochoric_heat_capacity_MJ_per_m3_K": 2.46, "heat_carriers": {"median_free_path_nm": 9.3, "median_speed_km_per_s": 2.5, "median_lifetime_ps": 3.8, "percent_of_heat_capacity_that_carries_half_the_heat": 3.2}, "heat_carriers_along_the_best_direction": {"median_speed_km_per_s": 1.9, "median_lifetime_ps": 3.6, "percent_of_heat_capacity_that_carries_half_the_heat": 2.3}, "heat_carriers_along_the_worst_direction": {"median_speed_km_per_s": 1.7, "median_lifetime_ps": 5.3, "percent_of_heat_capacity_that_carries_half_the_heat": 0.76}, "frequency_below_which_heat_is_carried_cm-1": {"50%": 83, "90%": 160}, "percent_of_heat_by_frequency_cm-1": {"0 to 50": 28, "50 to 100": 35, "100 to 150": 25, "150 to 200": 5, "200 to 250": 0, "250 to 300": 1, "300 to 350": 2, "over 350": 3}, "percent_of_heat_by_branch": {"1": 16, "2": 21, "3": 22, "4": 13, "5": 14, "6": 7, "7 to 12": 7}, "modes_that_carry_the_most_heat": [{"branch": 3, "at": "q = (1/21, 0, 0)", "equivalent_wavevectors": 6, "frequency_cm-1": 29, "speed_km_per_s": 5.2, "lifetime_ps": 37, "percent_of_heat": 4.6}, {"branch": 2, "at": "q = (1/21, 0, 0)", "equivalent_wavevectors": 6, "frequency_cm-1": 17, "speed_km_per_s": 3.1, "lifetime_ps": 46, "percent_of_heat": 2.0}, {"branch": 1, "at": "q = (1/21, 0, 1/3)", "equivalent_wavevectors": 6, "frequency_cm-1": 20, "speed_km_per_s": 2.7, "lifetime_ps": 59, "percent_of_heat": 1.8}, {"branch": 2, "at": "q = (1/21, 0, 1/3)", "equivalent_wavevectors": 6, "frequency_cm-1": 25, "speed_km_per_s": 3.1, "lifetime_ps": 30, "percent_of_heat": 1.2}, {"branch": 3, "at": "q = (0, 1/21, 1/3)", "equivalent_wavevectors": 6, "frequency_cm-1": 35, "speed_km_per_s": 4.3, "lifetime_ps": 15, "percent_of_heat": 1.2}, {"branch": 2, "at": "q = (0, 1/21, 1/3)", "equivalent_wavevectors": 6, "frequency_cm-1": 25, "speed_km_per_s": 3.1, "lifetime_ps": 29, "percent_of_heat": 1.1}, {"branch": 3, "at": "q = (1/21, 1/21, 0)", "equivalent_wavevectors": 6, "frequency_cm-1": 49, "speed_km_per_s": 4.9, "lifetime_ps": 12, "percent_of_heat": 1.0}, {"branch": 3, "at": "q = (1/21, 1/21, 1/3)", "equivalent_wavevectors": 12, "frequency_cm-1": 52, "speed_km_per_s": 4.7, "lifetime_ps": 6.6, "percent_of_heat": 1.0}], "heat_capacity_weighted_anharmonic_linewidth_percent_of_frequency": 4.3, "cubic_forces_at_classical_thermal_displacements_percent_of_harmonic": 25, "four_phonon_percent_of_heat_carrying_phonons_scattering": 21, "tunnelling_percent_of_conductivity": 6}, "structure": {"cell": {"a": 3.4, "c": 19.464}, "sites": [["Rb", "3a", 0, 0, 0], ["Lu", "3b", 0, 0, 0.5], ["O", "6c", 0, 0, 0.2246]], "relaxed_in": "r²SCAN", "starting_structure": "a measured one from the Crystallography Open Database"}, "ground_state": {"method": "r²SCAN", "program": "dft", "energy_above_hull_meV_per_atom": 0, "magnetic_order": "none"}, "notes_on_the_results": {"notes": ["The conductivity would be 37% higher without four-phonon scattering, and 5% lower in the relaxation-time approximation.", "Our own correction for the longest sound waves, which phono3py's mesh samples poorly, gives 6% of the conductivity.", "The grains' walls are taken to scatter every phonon. The conductivity in grains includes 0.24 W/(m K) of tunnelling, which was calculated again with the walls' scattering added to the modes' widths. The values by axis within one grain include tunnelling.", "Tunnelling isn't calculated again for the mean values without four-phonon scattering and with one isotope of each element, but is held at 0.24 W/(m K).", "By the fitted force constants, the lowest optical mode at Γ is 71 cm⁻¹, moving the atoms mostly perpendicular to c, with 70% of its kinetic energy on Rb and 29% on Lu; and the lowest mode of the waves that double the cell, at q = (0, 0, 3/2), is 42 cm⁻¹, moving the atoms mostly perpendicular to c, with 89% of its kinetic energy on Lu and 11% on O. A mode can be low because its atoms are heavy, so these shares needn't show which atom is held most loosely.", "At 600 K its phonons are strongly damped. Heat then also shifts their frequencies, which is left out, and can change the value by a third or more.", "A separate calculation of its harmonic spectrum, by frozen waves, found no imaginary mode at its own wavevectors."]}, "run_times": {"this_property": ["Drawing of randomly displaced supercells: 1 s on 4 vCPUs (AMD EPYC).", "r²SCAN single point, 108 runs: from 6 s (16 atoms, 2×2×2 k-mesh) to 28 s (32 atoms, 12 k-points) on 4 vCPUs (AMD EPYC), summing to 25 min.", "r²SCAN single point, 4 runs (32 atoms, 18 k-points): 13 to 17 s each on 16 vCPUs (AMD EPYC), summing to 60 s.", "r²SCAN DFPT permittivity and Born charges with their ground state (4 atoms, 196 k-points, further k-points of its own for the field's response): 10 s on 4 vCPUs (AMD EPYC).", "phono3py and FourPhonon, phonon Boltzmann transport with three-phonon scattering and randomly sampled four-phonon processes, after a fit of force constants to given forces (4 atoms, 3,969 three-phonon q-points): 6.4 min on 16 vCPUs (AMD EPYC).", "Together these used 3.7 vCPU-hours."]}}